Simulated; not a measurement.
{"formula": "Gd4Ni11In20", "space_group": "C2/m", "property": "relaxed structure and formation energy", "method": {"name": "r²SCAN", "program": "dft", "known_error": "On alloys and other crystals with few anions or none in our tests, it missed measured formation enthalpies by 0.05 eV per atom and volumes by 1.5% on average. Its competing phases and elements may have used any of our builds. Put on one zero, their energies agreed within 0.13 meV per atom in nine of ten, but about one magnetic run in fifty ended in another state."}, "notes": ["A learned potential took the relaxation's first steps, and DFT finished it. No distortion of lower symmetry was looked for, except any that an order of spins or orbitals brings, so the crystal may be unstable against one.", "The hull is built from a list of measured and predicted phases of these elements, in the same method. Most of those were relaxed by a learned potential and then loosely by DFT, which in a few left the potential's cell as it was.", "In our tests the cohesive energies of 22 transition metals missed by 0.4 eV per atom on average, and a compound carries its elements' errors in proportion.", "The states at the Fermi level are averaged over about 0.1 eV.", "A label such as Gd1 counts that element's sites, in the structure's order.", "Our list of phases has no other structure of this formula, so none was compared.", "r²SCAN can choose the wrong magnetic order in a metal."], "caution": "Some of these results are doubtful; see the notes after them.", "structure": {"cell": {"a": 22.547, "b": 4.327, "c": 16.527, "beta": 124.67}, "sites": [["Gd", "4i", 0.2719, 0, 0.6755], ["Gd", "4i", 0.3819, 0, 0.1683], ["Ni", "2a", 0, 0, 0], ["Ni", "4i", 0.0056, 0, 0.6941], ["Ni", "4i", 0.1527, 0, 0.3793], ["Ni", "4i", 0.2483, 0, 0.8838], ["Ni", "4i", 0.3663, 0, 0.3985], ["Ni", "4i", 0.4776, 0, 0.9004], ["In", "4i", 0.0404, 0, 0.8784], ["In", "4i", 0.1022, 0, 0.4915], ["In", "4i", 0.1105, 0, 0.1898], ["In", "4i", 0.1275, 0, 0.6956], ["In", "4i", 0.2038, 0, 0.0026], ["In", "4i", 0.2545, 0, 0.2096], ["In", "4i", 0.2981, 0, 0.4973], ["In", "4i", 0.3857, 0, 0.9489], ["In", "4i", 0.4363, 0, 0.7101], ["In", "4i", 0.4909, 0, 0.4053]], "relaxed_in": "r²SCAN", "before_relaxation": {"source": "a calculated one from the Open Quantum Materials Database", "space_group": "C2/m", "cell": {"a": 22.69, "b": 4.356, "c": 16.661, "beta": 124.59}, "sites": [["Gd", "4i", 0.2715, 0, 0.6752], ["Gd", "4i", 0.3813, 0, 0.1681], ["Ni", "2a", 0, 0, 0], ["Ni", "4i", 0.0058, 0, 0.694], ["Ni", "4i", 0.1526, 0, 0.3793], ["Ni", "4i", 0.2472, 0, 0.8834], ["Ni", "4i", 0.365, 0, 0.3975], ["Ni", "4i", 0.4776, 0, 0.9003], ["In", "4i", 0.0406, 0, 0.8777], ["In", "4i", 0.1019, 0, 0.4921], ["In", "4i", 0.1112, 0, 0.1907], ["In", "4i", 0.1277, 0, 0.6961], ["In", "4i", 0.2031, 0, 0.002], ["In", "4i", 0.2538, 0, 0.2094], ["In", "4i", 0.298, 0, 0.4971], ["In", "4i", 0.3852, 0, 0.9486], ["In", "4i", 0.4361, 0, 0.71], ["In", "4i", 0.4906, 0, 0.4049]]}}, "values": {"formation_energy_eV_per_atom": -0.349, "energy_above_hull_meV_per_atom": 9, "cohesive_energy_eV_per_atom": 3.64, "band_gap_eV": 0.0, "states_at_fermi_level_per_eV_per_atom": 0.38, "unenhanced_sommerfeld_coefficient_mJ_per_K2_per_mol_of_atoms": 0.9, "density_g_per_cm3": 8.94, "volume_Å3_per_atom": 18.95, "magnetic_order": "antiferromagnetic", "kind_of_order_is_decided_in_this_method": false, "net_moment_μB_per_formula_unit": 0.0, "dimensions_of_bonding": 3, "is_polar": false, "nearest_neighbours_Å": {"Ni–Ni": 2.59, "Ni–In": 2.61, "Gd–Ni": 3.12, "Gd–In": 3.14}, "neighbours": {"Gd1": "11 In at 3.15 to 3.72 Å and 4 Ni (2 at 3.18 and 2 at 3.40 Å)", "Gd2": "4 Ni (2 at 3.12 and 2 at 3.34 Å) and 11 In at 3.14 to 3.68 Å", "Ni1": "4 Ni at 2.59 Å and 8 In (2 at 2.64, 2 at 2.67 and 4 at 3.09 Å)", "Ni2 and Ni3": "7 In at 2.61 to 2.77 Å, 1 Ni at 3.05 Å and 2 Gd at 3.12 to 3.18 Å", "Ni4": "7 In at 2.64 to 2.73 Å and 2 Gd at 3.34 Å", "Ni5": "8 In at 2.65 to 3.00 Å and 2 Gd at 3.40 Å", "Ni6": "3 Ni (2 at 2.59 and 1 at 2.84 Å) and 7 In at 2.61 to 2.73 Å", "In1 and In3": "4 Ni at 2.64 to 2.73 Å, 6 In at 2.91 to 3.24 Å and 2 Gd at 3.14 to 3.15 Å", "In2": "4 Ni (1 at 2.61, 2 at 2.65 and 1 at 2.67 Å), 5 In (2 at 2.99, 2 at 3.05 and 1 at 3.08 Å) and 1 Gd at 3.26 Å", "In4 and In7": "4 Ni at 2.70 to 2.81 Å, 5 In at 3.05 to 3.10 Å and 3 Gd at 3.19 to 3.46 Å", "In5": "3 Ni (2 at 2.66 and 1 at 2.67 Å), 6 In at 2.93 to 3.35 Å and 3 Gd (2 at 3.19 and 1 at 3.33 Å)", "In6": "3 Ni (2 at 2.64 and 1 at 2.67 Å), 4 In (1 at 2.93, 1 at 3.07 and 2 at 3.08 Å) and 3 Gd (2 at 3.15 and 1 at 3.31 Å)", "In8": "5 Ni (1 at 2.61, 2 at 2.64 and 2 at 3.09 Å), 8 In (4 at 3.19, 2 at 3.35 and 2 at 3.48 Å) and 2 Gd at 3.68 and 3.72 Å", "In9": "5 Ni (1 at 2.72, 2 at 2.74 and 2 at 2.77 Å), 6 In (1 at 3.10, 1 at 3.14 and 4 at 3.24 Å) and 2 Gd at 3.39 and 3.41 Å", "In10": "4 Ni (2 at 2.74, 1 at 2.75 and 1 at 3.00 Å), 6 In at 2.92 to 3.14 Å and 1 Gd at 3.23 Å"}, "lowest_mixture_of_other_formulas": [{"formula": "NiIn", "space_group": "P6/mmm", "share_of_atoms": 0.543, "formation_energy_eV_per_atom": -0.222, "structure_is_from": "the Materials Project"}, {"formula": "GdIn3", "space_group": "Pm-3m", "share_of_atoms": 0.286, "formation_energy_eV_per_atom": -0.528, "structure_is_from": "the Materials Project"}, {"formula": "GdNiIn2", "space_group": "Cmcm", "share_of_atoms": 0.171, "formation_energy_eV_per_atom": -0.506}], "energy_above_that_mixture_meV_per_atom": 9}, "notes_on_the_results": {"notes": ["The formation energy is relative to ferromagnetic hcp Gd, ferromagnetic fcc Ni and tetragonal In.", "The relaxed crystal is itself among the listed phases, one built by analogy.", "The magnetic order is undecided, since the lowest states are too close to rank with confidence."]}, "run_times": {"relaxation_and_ground_state": ["The learned potential PET-OMat, first guess at the structure, which DFT may not use (35 atoms): 11 s on 4 vCPUs (AMD EPYC).", "r²SCAN single point, 27 runs (spin-polarised): from 16 s (35 atoms, 24 k-points) to 9.9 min (70 atoms, 72 k-points) on 16 vCPUs, summing to 50 min.", "r²SCAN relaxation (35 atoms, 81 k-points, spin-polarised, 5 steps): 81 s on 16 vCPUs (AMD EPYC).", "r²SCAN single point with band energies (70 atoms, 72 k-points, bands at 133 k-points, spin-polarised): 22 min on 16 vCPUs (Intel Xeon).", "Together these used 19 vCPU-hours."]}}